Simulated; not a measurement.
{"formula": "Ag3BrF5", "space_group": "C2/m", "property": "orbital make-up of the electronic states", "method": {"name": "r²SCAN, with Löwdin's projections of the states", "program": "our DFT code", "known_error": "In our tests on 61 crystals, our DFT code and VASP agreed within 0.05 eV on a centre and 1 point on a share nine times in ten, but another choice of orbitals often changes a share by 10 to 60% of itself, and typically moves a centre by 0.1 eV, or by 0.3 for an early metal's d and 0.7 for a metal's p."}, "notes": ["Our DFT code projects the states on free atoms' orbitals, made orthogonal by Löwdin's method, and our own script averages over energy, so counts and shares are approximate.", "A shell's centre is the mean energy of the middle 80% of its filled states, over all its element's atoms, and its marks are the means around their 10% and 90% points. Its count includes its share of the bonds, so a formally empty shell has one too.", "What a shell has below the lowest energy that is counted, as in the 2s bands of N, O and F, is left out, so its count can be short.", "Energies are from the Fermi level, and states are counted down to −12 eV. A shell may have gaps between its marks, so its centre is a mean and needn't be a level. Weight in a distant band can pull a mark far out, and the centre too.", "Densities of states are of both spins, and are converged to about 5%, except beside narrow peaks and in dips. Those at the Fermi level are averaged over about 0.1 eV, so beside a steep edge they take in its tail.", "The rest of the states lies in shells that aren't named, such as most elements' outer s, or in no orbital, as between the atoms. Most metals' empty p shells aren't projected on, so their neighbours' counts and shares take in part of that weight.", "These states are calculated without spin–orbit coupling, which would split Br 4p.", "The remaining notes are on the crystal's structure and ground state.", "Without a U, r²SCAN can turn an insulating oxide or halide with moments into a metal.", "r²SCAN can give a metal moments that are too large, or that the real one lacks, and can choose the wrong order."], "structure": {"cell": {"a": 10.504, "b": 6.968, "c": 8.716, "beta": 111.25}, "sites": [["Ag", "2a", 0, 0, 0], ["Ag", "2c", 0, 0, 0.5], ["Ag", "4i", 0.3253, 0, 0.8371], ["Ag", "4i", 0.3748, 0, 0.3032], ["Br", "4i", 0.1399, 0, 0.3124], ["F", "4g", 0, 0.2981, 0], ["F", "4i", 0.2401, 0, 0.0103], ["F", "4i", 0.4127, 0, 0.6583], ["F", "8j", 0.1378, 0.2036, 0.6892]], "relaxed_in": "r²SCAN", "starting_structure": "a calculated one from the Alexandria database"}, "values": {"filled_shells": {"Ag 4d": {"electrons_per_atom": 9.4, "centre_eV": -2.92, "lower_mark_eV": -5.2, "upper_mark_eV": -1.1}, "Br 4p": {"electrons_per_atom": 5.2, "centre_eV": -2.69, "lower_mark_eV": -5.2, "upper_mark_eV": -0.9}, "F 2p": {"electrons_per_atom": 5.6, "centre_eV": -3.59, "lower_mark_eV": -5.5, "upper_mark_eV": -1.4}}, "states_at_the_fermi_level_per_eV_per_atom": 0.25, "mean_states_per_eV_per_atom_in_ranges_from_the_fermi_level": {"−1.5 to 0 eV": 0.68, "−0.3 to 0 eV": 0.26, "0 to 0.3 eV": 0.29, "0 to 1.5 eV": 0.22}, "shares_at_the_fermi_level_percent": {"Ag 4d": 45, "F 2p": 30, "Br 4p": 22, "the rest": 3}, "states_at_the_fermi_level_per_eV_per_atom_of_its_element": {"Ag 4d": 0.33, "Br 4p": 0.5, "F 2p": 0.13}}, "ground_state": {"method": "r²SCAN", "program": "our DFT code", "energy_above_hull_meV_per_atom": 50, "magnetic_order": "antiferromagnetic"}, "notes_on_the_results": {"notes": ["Within 1.5 eV of the Fermi level the density of states, per eV and atom and averaged over about 0.1 eV, is highest (1.35) at the lower end of that range. Within 1.5 eV of the Fermi level it is lowest (0.000) at the upper end of that range."]}, "run_times": {"this_property": ["Our DFT code, r²SCAN single point with density of states (36 atoms, 100 k-points, 560-point k-mesh for the density of states, spin-polarised): 4.9 min on 16 vCPUs (Intel Xeon)."]}}